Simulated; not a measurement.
{"series": "Si(CH3)(OC(CF3)(CHC(CF3)(O)))*, on the clean faces of conductors", "what_changes": "the face", "about": "These values are gathered from the members' own records, and the series may have further members that aren't given here. A pair of members is compared in the methods that have both. The methods disagree on it if two put it in opposite orders, each by more than any stated margin, and it's otherwise too close to tell if one is within that margin. Signs are counted likewise. A percentage is null where the mean size is within the margin. Agreement between methods doesn't show that they're right.", "quantities": [{"quantity": "the energy of 6 CH4(g) + SiH4(g) + 2 H2O(g) + 6 HF(g) → Si(CH3)(OC(CF3)(CHC(CF3)(O)))* + 17 H2(g), in eV", "methods_and_checks": ["Plane-wave PAW DFT. rev-vdW-DF2 made the structures and vibrations, from starts that learned potentials proposed, and r²SCAN+rVV10, optB88-vdW and RPBE are single points on those structures. optB88-vdW is close kin to rev-vdW-DF2, so their agreement shows little, and RPBE has no dispersion, so it binds large fragments too weakly. A star marks what is adsorbed. Each fragment is alone in its cell on a clean face, where a film that grows is crowded and rough. Energies are electronic, with no zero-point energy unless they say so. Against 9 binding energies of H, O and small molecules on Ru, Rh and Ir, derived from measurements, the mean absolute error was 0.33 eV (29% of the mean size) in rev-vdW-DF2, 0.49 (43%) in r²SCAN+rVV10, 0.33 (29%) in optB88-vdW and 0.29 (25%) in RPBE. In rev-vdW-DF2, all of them were too strong. RPBE's error is mostly that of NH₃ and two alkanes, which it binds too weakly or not at all. In rev-vdW-DF2, 7 differences between them of over 0.2 eV (0.61 on average) were 25% off, and 100% had the right sign. So rev-vdW-DF2 missed our pass mark (0.2 eV and 25%, with differences under 50% off and 85% right in sign). Trends between faces are barely tested. No measured case had a halogen, a precursor or a large ligand, or was on Mo or a compound."], "members": [{"member": "Cu(111)", "rev-vdW-DF2": 8.87, "r²SCAN+rVV10": 9.02, "optB88-vdW": 8.54, "RPBE": 12.89}, {"member": "Ir(111)", "rev-vdW-DF2": 6.12, "r²SCAN+rVV10": 6.19, "optB88-vdW": 5.92, "RPBE": 10.55}, {"member": "Ru(0001)", "rev-vdW-DF2": 6.09, "r²SCAN+rVV10": 6.26, "optB88-vdW": 5.9, "RPBE": 10.49}], "agreement": {"margin": 0.05, "all methods but RPBE": {"on_each_member's_sign": {"agree": 3, "disagree": 0}, "on_each_pair's_order": {"agree": 2, "disagree": 0, "too_close_to_tell": 1}}, "all methods": {"on_each_member's_sign": {"agree": 3, "disagree": 0}, "on_each_pair's_order": {"agree": 2, "disagree": 1}}, "r²SCAN+rVV10 against rev-vdW-DF2": {"on_each_member's_sign": {"agree": 3, "disagree": 0}, "on_each_pair's_order": {"agree": 2, "disagree": 0, "too_close_to_tell": 1}, "mean_difference": 0.13, "mean_absolute_difference_as_percent_of_the_mean_size": 1.9, "mean_absolute_difference_in_changes_between_members_as_percent_of_their_mean_size": 3.6}, "optB88-vdW against rev-vdW-DF2": {"on_each_member's_sign": {"agree": 3, "disagree": 0}, "on_each_pair's_order": {"agree": 2, "disagree": 0, "too_close_to_tell": 1}, "mean_difference": -0.24, "mean_absolute_difference_as_percent_of_the_mean_size": 3.4, "mean_absolute_difference_in_changes_between_members_as_percent_of_their_mean_size": 5.0}, "RPBE against rev-vdW-DF2": {"on_each_member's_sign": {"agree": 3, "disagree": 0}, "on_each_pair's_order": {"agree": 2, "disagree": 0, "too_close_to_tell": 1}, "mean_difference": 4.28, "mean_absolute_difference_as_percent_of_the_mean_size": 61.0, "mean_absolute_difference_in_changes_between_members_as_percent_of_their_mean_size": 14.7}}}]}